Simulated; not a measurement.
{"material": "amorphous Ti₀.₉Ta₀.₁O₂.₀₅ on monolayer MoSe₂", "family": "amorphous insulators on monolayer channels", "design": {"channel": "MoSe2", "host": "Ti", "guest": "Ta", "share": 0.1, "nitrogen": 0}, "what": "one periodic stack of amorphous Ti₀.₉Ta₀.₁O₂.₀₅ and monolayer MoSe₂, with two interfaces", "formula": "Mo12Ta4Ti36H8O86Se24", "method": "A stack is periodic, with one perfect trigonal prismatic sheet of 12 formula units between the two faces of a film of the insulator. The film was melted and quenched alone by the learned potential PET-MAD, with every mass set to 25 u, and four hydrogens on each face, which extra anions balance (two H₂O in an oxide). Restraints kept it within 21 Å, the anions apart, and each hydrogen on an anion near its face. That potential, with D3's dispersion, laid the sheet on the film and set the stack's height. Then r²SCAN+rVV10 relaxed its atoms for up to about eight steps at Γ, and r²SCAN at one other k-point lined up the sheet and the film's middle by the potentials at their atoms. The insulator's edges are medians over 6 cells of the glass alone, which PET-MAD quenched and r²SCAN relaxed. They are from PBE0 with 1/ε∞ of exact exchange, in one snapshot of PET-MAD's zero-point and 300 K vibrations. The sheet is cut from the 2H crystal, as r²SCAN+rVV10 relaxes that. Its edges are the free sheet's in HSE06, each moved as spin–orbit coupling moves r²SCAN's. The code is our DFT code, but for the crystal, the spin–orbit shifts and the glass's ε∞, which are VASP's.", "check_against_measurements": {"summary": "This method failed its check, against 20 barriers for holes by photoemission on MoS₂ and WS₂ of one or more layers. A change of insulator was 1.31 eV off (root mean square), where 0.5 was allowed and predicting no change gives 1.28. The values were 1.0 eV off, and the worst, one each of TiO₂ and ZnO, 2.5 eV. Three changes of channel on silica were 0.95 eV off, against 0.57. Six conduction edges by internal photoemission were from 0.4 eV too low to 1.4 eV too high. These figures are from before hydrogen was tethered to the anions in the melt. The channel's gap, which the barrier for electrons subtracts, is unchecked, as are the density, the permittivity and the bonds.", "properties": {}}, "caveats": ["The barriers rest on the dipoles of the film's faces, which the potential and the assumed amount of hydrogen set, and the standard errors leave that out. The potential feels no long-range field, and nothing keeps a film unpolarised. So a stack's barriers are for the film's middle, between faces whose own can differ by 2 eV. An insulator that is grown on a sheet may meet it quite differently, and its screening of the sheet's gap isn't included.", "A stack has a gap if r²SCAN gives it over 0.3 eV at its one k-point. The others are averaged in, and the mean is unsound if they are the majority.", "By our own rule, a cell is partly crystallised if its cations' strongest Bragg peak is over half a perfect crystal's. Glassy ones have 0.15 to 0.4 of it, and some lie between.", "The hybrid's gaps of these glasses can miss those of real films by about 2 eV either way. Silica's is 9.9 eV against a measured 8.9 (Afanas'ev and Stesmans, 2000).", "The quick quench leaves defects in some films, such as molecules of water, or silicon with under four anions."], "this_stack": {"electron_barrier_ev": 0.24, "hole_barrier_ev": 2.617, "r2scan_gap_at_one_k_point_ev": 1.555}, "mean_of_all_stacks": {"electron_barrier_ev": 0.052, "hole_barrier_ev": 2.803, "percent_with_a_gap": 100.0}, "partly_crystallised": false, "strongest_bragg_peak_of_the_cations": 0.178, "closest_pair_across_without_hydrogen": {"atoms": "Se–O", "angstrom": 2.98}, "hydrogens_on_no_anion": 0, "oxygens_with_two_or_more_hydrogens": 1, "quench_ps": 14.1, "structure_from_learned_potential": {"lattice_angstrom": [[11.46, 0.0, 0.0], [-5.73, 9.924, 0.0], [0.0, 0.0, 25.293]], "sites_fractional": [["Mo", 0.1759, 0.663, 0.0605], ["Se", 0.8414, 0.3292, 0.9972], ["Se", 0.8419, 0.3288, 0.1265], ["Mo", 0.3427, 0.9966, 0.0604], ["Se", 0.0084, 0.6628, 0.9957], ["Se", 0.01, 0.664, 0.1263], ["Mo", 0.1771, 0.1634, 0.0608], ["Se", 0.8435, 0.8287, 0.9943], ["Se", 0.8422, 0.8301, 0.1254], ["Mo", 0.3431, 0.4963, 0.0603], ["Se", 0.0123, 0.1647, 0.995], ["Se", 0.0091, 0.1619, 0.126], ["Mo", 0.5088, 0.8286, 0.0594], ["Se", 0.1751, 0.4956, 0.9952], ["Se", 0.1766, 0.4967, 0.126], ["Mo", 0.5096, 0.3298, 0.0608], ["Se", 0.176, 0.9967, 0.9952], ["Se", 0.1765, 0.9966, 0.126], ["Mo", 0.676, 0.6628, 0.06], ["Se", 0.3434, 0.3298, 0.9951], ["Se", 0.3431, 0.3305, 0.126], ["Mo", 0.845, 0.9965, 0.0592], ["Se", 0.5092, 0.6618, 0.9942], ["Se", 0.5097, 0.664, 0.1253], ["Mo", 0.6747, 0.1625, 0.0607], ["Se", 0.3413, 0.8291, 0.9946], ["Se", 0.3439, 0.83, 0.1255], ["Mo", 0.842, 0.4967, 0.0613], ["Se", 0.5092, 0.1634, 0.995], ["Se", 0.5086, 0.1622, 0.1261], ["Mo", 0.0096, 0.8302, 0.0607], ["Se", 0.6767, 0.4961, 0.995], ["Se", 0.6753, 0.4973, 0.1263], ["Mo", 0.0096, 0.329, 0.061], ["Se", 0.6766, 0.997, 0.9944], ["Se", 0.6774, 0.995, 0.1233], ["O", 0.415, 0.8515, 0.5442], ["O", 0.8116, 0.6155, 0.684], ["O", 0.3002, 0.4381, 0.8003], ["O", 0.5156, 0.2436, 0.26], ["O", 0.565, 0.2745, 0.376], ["O", 0.6571, 0.7996, 0.5383], ["O", 0.5306, 0.0212, 0.4146], ["Ta", 0.6926, 0.2738, 0.757], ["Ti", 0.6289, 0.5545, 0.7065], ["O", 0.0233, 0.7063, 0.8295], ["O", 0.6596, 0.0761, 0.6051], ["O", 0.6863, 0.3444, 0.5954], ["O", 0.9232, 0.825, 0.7685], ["O", 0.4705, 0.0151, 0.3175], ["Ti", 0.105, 0.4975, 0.7278], ["O", 0.4284, 0.5618, 0.5885], ["Ti", 0.366, 0.1145, 0.7694], ["Ti", 0.1927, 0.7452, 0.5831], ["O", 0.0258, 0.5236, 0.4027], ["O", 0.9409, 0.4625, 0.897], ["O", 0.0324, 0.3295, 0.4604], ["Ti", 0.8357, 0.8056, 0.5526], ["O", 0.3055, 0.0469, 0.3821], ["O", 0.4442, 0.7488, 0.3069], ["Ti", 0.3242, 0.7498, 0.4844], ["O", 0.8682, 0.2894, 0.5526], ["O", 0.3852, 0.2079, 0.6153], ["O", 0.9983, 0.0893, 0.2858], ["O", 0.5432, 0.4392, 0.643], ["Ti", 0.0188, 0.9123, 0.4492], ["Ti", 0.5853, 0.9189, 0.5696], ["Ti", 0.2346, 0.0293, 0.6523], ["O", 0.2529, 0.925, 0.6069], ["Ti", 0.5369, 0.6066, 0.5266], ["Ti", 0.5887, 0.453, 0.4039], ["Ti", 0.9192, 0.5791, 0.4337], ["O", 0.2879, 0.6007, 0.7209], ["O", 0.137, 0.4985, 0.3125], ["O", 0.371, 0.7464, 0.4088], ["Ti", 0.4714, 0.6275, 0.4135], ["O", 0.5286, 0.7357, 0.8036], ["Ti", 0.7968, 0.2429, 0.6182], ["Ti", 0.8721, 0.2063, 0.4927], ["O", 0.4758, 0.577, 0.6947], ["O", 0.5925, 0.3643, 0.724], ["O", 0.76, 0.7296, 0.858], ["Ti", 0.8926, 0.8595, 0.6933], ["Ti", 0.9591, 0.6044, 0.6681], ["O", 0.9553, 0.4441, 0.6759], ["O", 0.808, 0.2032, 0.7689], ["O", 0.839, 0.8423, 0.4711], ["O", 0.07, 0.4873, 0.7964], ["O", 0.5203, 0.5363, 0.3648], ["O", 0.7702, 0.5398, 0.395], ["O", 0.0849, 0.315, 0.7289], ["O", 0.8589, 0.5194, 0.5013], ["Ti", 0.347, 0.9146, 0.3934], ["Ti", 0.0709, 0.8074, 0.7671], ["O", 0.4128, 0.6336, 0.4883], ["O", 0.116, 0.089, 0.6188], ["O", 0.5266, 0.8084, 0.6322], ["O", 0.0747, 0.6652, 0.7261], ["O", 0.232, 0.3635, 0.6363], ["O", 0.69, 0.0191, 0.5078], ["O", 0.244, 0.6586, 0.6268], ["Ti", 0.2265, 0.1634, 0.3874], ["O", 0.2363, 0.9471, 0.7839], ["Ta", 0.0844, 0.2102, 0.667], ["O", 0.1707, 0.6564, 0.5192], ["O", 0.9595, 0.1071, 0.5294], ["Ti", 0.5874, 0.1859, 0.4402], ["O", 0.7968, 0.4352, 0.7947], ["Ti", 0.7015, 0.4494, 0.5355], ["O", 0.278, 0.87, 0.4584], ["Ti", 0.9566, 0.5277, 0.8314], ["O", 0.7176, 0.7599, 0.7169], ["O", 0.2298, 0.7837, 0.3414], ["O", 0.7412, 0.9912, 0.3272], ["O", 0.7753, 0.9541, 0.8008], ["Ti", 0.283, 0.6654, 0.3422], ["O", 0.8828, 0.2015, 0.8899], ["O", 0.7613, 0.2489, 0.4539], ["Ti", 0.5671, 0.9296, 0.303], ["O", 0.2756, 0.5132, 0.3895], ["O", 0.0203, 0.9, 0.5335], ["O", 0.6127, 0.8019, 0.4119], ["Ti", 0.3963, 0.2563, 0.493], ["O", 0.3239, 0.216, 0.8106], ["Ti", 0.4253, 0.5851, 0.7667], ["O", 0.0227, 0.9951, 0.3849], ["Ti", 0.5483, 0.2802, 0.6546], ["O", 0.2643, 0.2624, 0.5415], ["O", 0.0176, 0.7611, 0.4335], ["O", 0.1194, 0.2413, 0.377], ["O", 0.586, 0.5615, 0.7757], ["Ta", 0.9213, 0.0937, 0.3522], ["Ti", 0.4436, 0.1658, 0.3235], ["Ti", 0.3769, 0.3678, 0.6004], ["O", 0.932, 0.2079, 0.6394], ["O", 0.6052, 0.3641, 0.4718], ["O", 0.0783, 0.8874, 0.6894], ["Ti", 0.1001, 0.093, 0.5403], ["O", 0.8508, 0.0645, 0.428], ["O", 0.0178, 0.6731, 0.6033], ["O", 0.306, 0.2094, 0.3222], ["O", 0.6838, 0.2335, 0.6823], ["Ti", 0.3945, 0.6467, 0.6467], ["O", 0.3733, 0.305, 0.4265], ["O", 0.3947, 0.1041, 0.6964], ["O", 0.5017, 0.4177, 0.5404], ["O", 0.5992, 0.9615, 0.2334], ["Ti", 0.2045, 0.2609, 0.7826], ["Ti", 0.7252, 0.9135, 0.4606], ["Ta", 0.0831, 0.3927, 0.3911], ["O", 0.9252, 0.2612, 0.3509], ["O", 0.2077, 0.178, 0.7175], ["O", 0.5746, 0.5716, 0.4576], ["O", 0.5362, 0.1506, 0.7922], ["Ti", 0.8952, 0.1045, 0.7722], ["O", 0.7287, 0.6223, 0.5528], ["O", 0.9324, 0.0369, 0.7089], ["O", 0.1731, 0.0855, 0.4696], ["O", 0.4449, 0.1329, 0.4921], ["Ti", 0.704, 0.7654, 0.7964], ["O", 0.0419, 0.1644, 0.8165], ["O", 0.8528, 0.8525, 0.6203], ["H", 0.6786, 0.0438, 0.2234], ["H", 0.0622, 0.4973, 0.2947], ["H", 0.0935, 0.1247, 0.2804], ["H", 0.489, 0.2985, 0.2405], ["H", 0.8493, 0.7403, 0.8583], ["H", 0.917, 0.3672, 0.8974], ["H", 0.7982, 0.1203, 0.8826], ["H", 0.9515, 0.1902, 0.8721]]}, "structure_after_r2scan": {"lattice_angstrom": [[11.46, 0.0, 0.0], [-5.73, 9.924, 0.0], [0.0, 0.0, 25.293]], "sites_fractional": [["Mo", 0.229, 0.6477, 0.061], ["Se", 0.8966, 0.3138, 0.9966], ["Se", 0.8957, 0.3142, 0.1272], ["Mo", 0.3965, 0.9811, 0.0609], ["Se", 0.0623, 0.6475, 0.9953], ["Se", 0.0628, 0.6479, 0.1268], ["Mo", 0.23, 0.1478, 0.061], ["Se", 0.8965, 0.8135, 0.9947], ["Se", 0.896, 0.8144, 0.1264], ["Mo", 0.3962, 0.4812, 0.0611], ["Se", 0.064, 0.1487, 0.9952], ["Se", 0.0629, 0.1466, 0.1267], ["Mo", 0.5619, 0.8133, 0.0605], ["Se", 0.229, 0.4807, 0.9955], ["Se", 0.2296, 0.4815, 0.127], ["Mo", 0.5631, 0.3144, 0.0609], ["Se", 0.2296, 0.981, 0.9952], ["Se", 0.2298, 0.981, 0.1267], ["Mo", 0.729, 0.6478, 0.0607], ["Se", 0.3965, 0.3147, 0.9954], ["Se", 0.3966, 0.3145, 0.1269], ["Mo", 0.8975, 0.9808, 0.0602], ["Se", 0.5619, 0.6469, 0.9948], ["Se", 0.5628, 0.6481, 0.1266], ["Mo", 0.729, 0.1476, 0.0612], ["Se", 0.3953, 0.814, 0.995], ["Se", 0.3959, 0.814, 0.1265], ["Mo", 0.896, 0.4812, 0.0612], ["Se", 0.5631, 0.148, 0.9951], ["Se", 0.5625, 0.1477, 0.1268], ["Mo", 0.0629, 0.8143, 0.061], ["Se", 0.7297, 0.4812, 0.9952], ["Se", 0.7292, 0.4815, 0.1267], ["Mo", 0.063, 0.3139, 0.0616], ["Se", 0.7295, 0.9811, 0.995], ["Se", 0.7311, 0.9802, 0.1251], ["O", 0.3983, 0.8585, 0.5442], ["O", 0.7968, 0.6136, 0.685], ["O", 0.2925, 0.4395, 0.799], ["O", 0.498, 0.2542, 0.2597], ["O", 0.5474, 0.2807, 0.3753], ["O", 0.6421, 0.8064, 0.5392], ["O", 0.5147, 0.0278, 0.4136], ["Ta", 0.6909, 0.2823, 0.7542], ["Ti", 0.6169, 0.5594, 0.706], ["O", 0.0054, 0.7085, 0.8329], ["O", 0.6371, 0.082, 0.6026], ["O", 0.6695, 0.3506, 0.5941], ["O", 0.9071, 0.8273, 0.7701], ["O", 0.456, 0.0234, 0.3159], ["Ti", 0.0955, 0.5033, 0.7306], ["O", 0.415, 0.5693, 0.5893], ["Ti", 0.3676, 0.1034, 0.7724], ["Ti", 0.1785, 0.7552, 0.5853], ["O", 0.0097, 0.5287, 0.4038], ["O", 0.8967, 0.4439, 0.8944], ["O", 0.0172, 0.3353, 0.4602], ["Ti", 0.8202, 0.8133, 0.5547], ["O", 0.2885, 0.0521, 0.3813], ["O", 0.4322, 0.7589, 0.3084], ["Ti", 0.3045, 0.7567, 0.4847], ["O", 0.8525, 0.2948, 0.5511], ["O", 0.3682, 0.2156, 0.6193], ["O", 0.9862, 0.1011, 0.2853], ["O", 0.53, 0.4474, 0.6422], ["Ti", 0.0002, 0.917, 0.4482], ["Ti", 0.5685, 0.924, 0.5688], ["Ti", 0.2174, 0.0393, 0.656], ["O", 0.235, 0.9328, 0.6099], ["Ti", 0.5207, 0.6142, 0.5269], ["Ti", 0.573, 0.4592, 0.4032], ["Ti", 0.9035, 0.5854, 0.4335], ["O", 0.2784, 0.6112, 0.7226], ["O", 0.1226, 0.5037, 0.3132], ["O", 0.3528, 0.7519, 0.4091], ["Ti", 0.4557, 0.6345, 0.4138], ["O", 0.5185, 0.7384, 0.8046], ["Ti", 0.7786, 0.2458, 0.616], ["Ti", 0.8573, 0.2119, 0.4911], ["O", 0.4627, 0.5833, 0.6948], ["O", 0.5821, 0.3691, 0.723], ["O", 0.7474, 0.7284, 0.8596], ["Ti", 0.8831, 0.8746, 0.6966], ["Ti", 0.9485, 0.6109, 0.6711], ["O", 0.9474, 0.4521, 0.6796], ["O", 0.8082, 0.215, 0.7646], ["O", 0.8217, 0.8463, 0.4713], ["O", 0.0603, 0.4917, 0.7996], ["O", 0.5055, 0.5442, 0.3647], ["O", 0.7545, 0.5461, 0.3949], ["O", 0.0823, 0.3282, 0.7275], ["O", 0.8427, 0.5249, 0.5012], ["Ti", 0.3319, 0.9204, 0.3928], ["Ti", 0.0571, 0.8106, 0.7714], ["O", 0.3985, 0.6434, 0.4889], ["O", 0.0956, 0.0928, 0.6185], ["O", 0.5137, 0.8161, 0.6323], ["O", 0.0637, 0.6745, 0.7293], ["O", 0.2126, 0.3686, 0.6331], ["O", 0.6748, 0.0245, 0.5072], ["O", 0.2308, 0.6669, 0.628], ["Ti", 0.2099, 0.1671, 0.3869], ["O", 0.2267, 0.9415, 0.7892], ["Ta", 0.0659, 0.2171, 0.6661], ["O", 0.152, 0.6666, 0.5207], ["O", 0.9425, 0.1095, 0.5288], ["Ti", 0.5716, 0.1926, 0.4393], ["O", 0.7936, 0.4488, 0.7889], ["Ti", 0.6855, 0.4573, 0.535], ["O", 0.2629, 0.8789, 0.4584], ["Ti", 0.9415, 0.5297, 0.8319], ["O", 0.7058, 0.763, 0.7175], ["O", 0.2151, 0.7903, 0.3411], ["O", 0.7251, 0.9963, 0.3265], ["O", 0.7615, 0.9522, 0.8017], ["Ti", 0.2697, 0.673, 0.3417], ["O", 0.8609, 0.1742, 0.8677], ["O", 0.7456, 0.2549, 0.4527], ["Ti", 0.5541, 0.9403, 0.3003], ["O", 0.2609, 0.5196, 0.3901], ["O", 0.0035, 0.9042, 0.534], ["O", 0.5958, 0.8086, 0.4119], ["Ti", 0.3825, 0.2641, 0.4925], ["O", 0.3284, 0.2199, 0.8019], ["Ti", 0.4139, 0.5906, 0.767], ["O", 0.0029, 0.9979, 0.3837], ["Ti", 0.5354, 0.2889, 0.6545], ["O", 0.2511, 0.263, 0.5419], ["O", 0.0031, 0.7669, 0.4328], ["O", 0.1017, 0.2457, 0.3787], ["O", 0.5753, 0.5647, 0.7757], ["Ta", 0.9057, 0.0996, 0.3511], ["Ti", 0.4269, 0.1732, 0.3219], ["Ti", 0.3609, 0.3745, 0.6005], ["O", 0.9093, 0.2089, 0.6392], ["O", 0.5888, 0.3704, 0.4712], ["O", 0.0655, 0.8987, 0.6932], ["Ti", 0.0838, 0.0953, 0.5401], ["O", 0.836, 0.0718, 0.4274], ["O", 0.0038, 0.6812, 0.606], ["O", 0.2862, 0.2137, 0.3217], ["O", 0.6713, 0.2394, 0.6801], ["Ti", 0.3816, 0.6553, 0.6478], ["O", 0.3566, 0.3093, 0.426], ["O", 0.3791, 0.1039, 0.6997], ["O", 0.4851, 0.425, 0.5402], ["O", 0.5848, 0.9687, 0.231], ["Ti", 0.2039, 0.2628, 0.7777], ["Ti", 0.711, 0.9201, 0.4602], ["Ta", 0.0677, 0.3984, 0.3903], ["O", 0.9099, 0.2675, 0.3501], ["O", 0.1925, 0.1829, 0.7111], ["O", 0.5562, 0.5751, 0.4577], ["O", 0.5432, 0.1547, 0.7924], ["Ti", 0.8846, 0.1092, 0.7809], ["O", 0.7111, 0.6294, 0.5525], ["O", 0.92, 0.0485, 0.7126], ["O", 0.1531, 0.088, 0.4684], ["O", 0.4291, 0.1385, 0.4914], ["Ti", 0.6926, 0.7628, 0.7974], ["O", 0.0492, 0.1602, 0.8124], ["O", 0.8398, 0.8565, 0.6226], ["H", 0.6695, 0.988, 0.2149], ["H", 0.0488, 0.498, 0.2929], ["H", 0.08, 0.1315, 0.2782], ["H", 0.4738, 0.2984, 0.2328], ["H", 0.8338, 0.733, 0.8626], ["H", 0.8773, 0.3509, 0.8936], ["H", 0.7788, 0.1015, 0.8832], ["H", 0.9332, 0.1716, 0.8867]]}, "definitions": "The barrier for holes is the channel's valence edge less the insulator's, and that for electrons is the insulator's conduction edge less the channel's. By our own rule, the glass's valence edge passes over one filled level for every 20 anions, which in oxides usually puts it 0.2 to 0.7 eV under the highest, and with nitrogen can put it further. Its conduction edge passes over up to as many empty levels that are spread over fewer than ten atoms.", "run_times": ["r²SCAN and HSE06 on the channel in our DFT code, 2 runs (3 to 12 atoms): 10 to 58 s each on 16 vCPUs (AMD EPYC).", "melt, quench and vibrations of the glass with PET-MAD, 6 runs (107 atoms): 2,342 to 2,543 s each on 4 vCPUs (AMD EPYC).", "r²SCAN relaxation of the glass in our DFT code, 6 runs (107 atoms): 296 to 766 s each on 16 vCPUs (AMD EPYC).", "levels of the glass in our DFT code, once with HSE06 and twice with dielectric-dependent PBE0, 6 runs (107 atoms): 340 to 568 s each on 16 vCPUs (AMD EPYC, Intel Xeon).", "melt and quench of the film with PET-MAD, 16 runs (134 atoms): 2,154 to 2,543 s each on 4 vCPUs (AMD EPYC, Intel Xeon).", "relaxation of the sheet on the film with PET-MAD and D3, 16 runs (170 atoms): 380 to 1,174 s each on 4 vCPUs (AMD EPYC, Intel Xeon).", "r²SCAN+rVV10 relaxation of the stack in our DFT code, 16 runs (170 atoms): 89 to 233 s each on 16 vCPUs (AMD EPYC, Intel Xeon)."]}